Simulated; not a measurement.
{"formula": "Zr6Co7Al16", "space_group": "Fm-3m", "property": "shifts of the vibrations at Γ with pressure", "method": {"name": "harmonic modes at Γ, from force constants by displacements in r²SCAN, in cells with 2% less and more volume, with the shape and atoms relaxed, in the same magnetic order", "program": "The DFT code, with our own scripts for the modes and their slopes", "known_error": "In our only test on a metal, Sb, the slope was nearly twice the measured one, while in 14 insulators without moments, half of 62 measured slopes, all under 10 cm⁻¹ per GPa, were met within 0.4."}, "notes": ["A Grüneisen parameter is −d ln ν/d ln V, and a slope is that times the frequency over the bulk modulus, both at zero pressure and 0 K.", "In our tests, two codes' Grüneisen parameters differed by up to 0.15 for lines above 170 cm⁻¹, and mostly by up to 0.4 for those from 90 to 150, and none under 90 was compared. For a line near 90 cm⁻¹ that pressure softens fast, they were −5.9 and −4.4.", "In our tests on 20 non-magnetic metals in r²SCAN, 1.5 times the k-points along each axis changed the highest line's Grüneisen parameter by 3% or less in 18, and by 10 and 14% in the other two.", "The k-points can move a metal's low modes far: in our tests a denser mesh raised one by half in one metal, and made a large imaginary one real in another.", "The remaining notes are on the crystal's structure and ground state.", "r²SCAN puts the magnetic metals Cr, Fe and Co too low in energy beside many of their compounds, so one that has been made can seem unstable, most of all where that element is among its competing phases.", "r²SCAN can give a metal moments that are too large, or that the real one lacks, and can choose the wrong order."], "caution": "Some of these results are doubtful; see the notes after them.", "structure": {"cell": {"a": 12.005}, "sites": [["Zr", "24e", 0.3009, 0, 0], ["Co", "4a", 0, 0, 0], ["Co", "24d", 0, 0.25, 0.25], ["Al", "32f", 0.1184, 0.1184, 0.1184], ["Al", "32f", 0.3332, 0.3332, 0.3332]], "relaxed_in": "r²SCAN", "starting_structure": "a calculated one from the Materials Project"}, "values": {"highest_mode_slope_cm-1_per_GPa": 4.7, "highest_mode_gruneisen_parameter": 1.6, "least_gruneisen_parameter_of_modes_from_50_cm-1": 0.5, "modes": [{"frequency_cm-1": 105, "symmetry": "Eg", "allowed_in": "Raman", "gruneisen_parameter": 0.6, "slope_cm-1_per_GPa": 0.5, "kinetic_energy_and_motion": "Zr 90%"}, {"frequency_cm-1": 123, "symmetry": "T2u", "allowed_in": "neither Raman nor infrared", "gruneisen_parameter": 1.2, "slope_cm-1_per_GPa": 1.1, "kinetic_energy_and_motion": "Co 65%, Zr 22%"}, {"frequency_cm-1": 129, "symmetry": "T2g", "allowed_in": "Raman", "gruneisen_parameter": 1.2, "slope_cm-1_per_GPa": 1.1, "kinetic_energy_and_motion": "Zr 77%, Al 23%"}, {"frequency_cm-1": 143, "symmetry": "T1u", "allowed_in": "infrared", "gruneisen_parameter": 1.2, "slope_cm-1_per_GPa": 1.2, "kinetic_energy_and_motion": "Zr 88%"}, {"frequency_cm-1": 154, "symmetry": "A1g", "allowed_in": "Raman", "gruneisen_parameter": 0.5, "slope_cm-1_per_GPa": 0.5, "kinetic_energy_and_motion": "Zr 99%"}, {"frequency_cm-1": 155, "symmetry": "T2u", "allowed_in": "neither Raman nor infrared", "gruneisen_parameter": 1.4, "slope_cm-1_per_GPa": 1.6, "kinetic_energy_and_motion": "Co 75%, Zr 20%"}, {"frequency_cm-1": 157, "symmetry": "T1u", "allowed_in": "infrared", "gruneisen_parameter": 1.3, "slope_cm-1_per_GPa": 1.5, "kinetic_energy_and_motion": "Co 64%, Zr 26%"}, {"frequency_cm-1": 163, "symmetry": "T1g", "allowed_in": "neither Raman nor infrared", "gruneisen_parameter": 1.3, "slope_cm-1_per_GPa": 1.6, "kinetic_energy_and_motion": "Zr 91%"}, {"frequency_cm-1": 181, "symmetry": "T1u", "allowed_in": "infrared", "gruneisen_parameter": 1.59, "slope_cm-1_per_GPa": 2.1, "kinetic_energy_and_motion": "Co 82%"}, {"frequency_cm-1": 186, "symmetry": "T2u", "allowed_in": "neither Raman nor infrared", "gruneisen_parameter": 1.32, "slope_cm-1_per_GPa": 1.8, "kinetic_energy_and_motion": "Zr 50%, Co 44%"}, {"frequency_cm-1": 206, "symmetry": "Eu", "allowed_in": "neither Raman nor infrared", "gruneisen_parameter": 1.19, "slope_cm-1_per_GPa": 1.8, "kinetic_energy_and_motion": "Co 81%, Al 19%"}, {"frequency_cm-1": 207, "symmetry": "T1u", "allowed_in": "infrared", "gruneisen_parameter": 1.56, "slope_cm-1_per_GPa": 2.4, "kinetic_energy_and_motion": "Co 88%"}, {"frequency_cm-1": 231, "symmetry": "T1u", "allowed_in": "infrared", "gruneisen_parameter": 1.21, "slope_cm-1_per_GPa": 2.0, "kinetic_energy_and_motion": "Co 83%"}, {"frequency_cm-1": 237, "symmetry": "T1g", "allowed_in": "neither Raman nor infrared", "gruneisen_parameter": 1.36, "slope_cm-1_per_GPa": 2.4, "kinetic_energy_and_motion": "Al 97%"}, {"frequency_cm-1": 242, "symmetry": "Eu", "allowed_in": "neither Raman nor infrared", "gruneisen_parameter": 1.15, "slope_cm-1_per_GPa": 2.0, "kinetic_energy_and_motion": "Al 97%"}, {"frequency_cm-1": 246, "symmetry": "A2u", "allowed_in": "neither Raman nor infrared", "gruneisen_parameter": 1.84, "slope_cm-1_per_GPa": 3.3, "kinetic_energy_and_motion": "Co 78%, Al 22%"}, {"frequency_cm-1": 256, "symmetry": "T2g", "allowed_in": "Raman", "gruneisen_parameter": 1.49, "slope_cm-1_per_GPa": 2.8, "kinetic_energy_and_motion": "Al 100%"}, {"frequency_cm-1": 280, "symmetry": "A2u", "allowed_in": "neither Raman nor infrared", "gruneisen_parameter": 1.51, "slope_cm-1_per_GPa": 3.1, "kinetic_energy_and_motion": "Al 78%, Co 22%"}, {"frequency_cm-1": 282, "symmetry": "T1u", "allowed_in": "infrared", "gruneisen_parameter": 1.47, "slope_cm-1_per_GPa": 3.0, "kinetic_energy_and_motion": "Al 70%, Co 22%"}, {"frequency_cm-1": 286, "symmetry": "Eg", "allowed_in": "Raman", "gruneisen_parameter": 1.44, "slope_cm-1_per_GPa": 3.0, "kinetic_energy_and_motion": "Al 90%"}, {"frequency_cm-1": 289, "symmetry": "T2u", "allowed_in": "neither Raman nor infrared", "gruneisen_parameter": 1.5, "slope_cm-1_per_GPa": 3.2, "kinetic_energy_and_motion": "Al 88%"}, {"frequency_cm-1": 292, "symmetry": "T2g", "allowed_in": "Raman", "gruneisen_parameter": 1.69, "slope_cm-1_per_GPa": 3.6, "kinetic_energy_and_motion": "Al 87%"}, {"frequency_cm-1": 299, "symmetry": "T1u", "allowed_in": "infrared", "gruneisen_parameter": 1.5, "slope_cm-1_per_GPa": 3.3, "kinetic_energy_and_motion": "Al 86%"}, {"frequency_cm-1": 303, "symmetry": "T2g", "allowed_in": "Raman", "gruneisen_parameter": 1.33, "slope_cm-1_per_GPa": 2.9, "kinetic_energy_and_motion": "Al 91%"}, {"frequency_cm-1": 313, "symmetry": "A1g", "allowed_in": "Raman", "gruneisen_parameter": 1.24, "slope_cm-1_per_GPa": 2.8, "kinetic_energy_and_motion": "Al 99%"}, {"frequency_cm-1": 316, "symmetry": "T1u", "allowed_in": "infrared", "gruneisen_parameter": 1.43, "slope_cm-1_per_GPa": 3.3, "kinetic_energy_and_motion": "Al 82%"}, {"frequency_cm-1": 347, "symmetry": "T1g", "allowed_in": "neither Raman nor infrared", "gruneisen_parameter": 1.32, "slope_cm-1_per_GPa": 3.3, "kinetic_energy_and_motion": "Al 94%"}, {"frequency_cm-1": 351, "symmetry": "A2u", "allowed_in": "neither Raman nor infrared", "gruneisen_parameter": 1.44, "slope_cm-1_per_GPa": 3.7, "kinetic_energy_and_motion": "Al 100%"}, {"frequency_cm-1": 360, "symmetry": "Eg", "allowed_in": "Raman", "gruneisen_parameter": 1.39, "slope_cm-1_per_GPa": 3.6, "kinetic_energy_and_motion": "Al 100%"}, {"frequency_cm-1": 366, "symmetry": "T2u", "allowed_in": "neither Raman nor infrared", "gruneisen_parameter": 1.48, "slope_cm-1_per_GPa": 4.0, "kinetic_energy_and_motion": "Al 89%"}, {"frequency_cm-1": 377, "symmetry": "Eu", "allowed_in": "neither Raman nor infrared", "gruneisen_parameter": 1.55, "slope_cm-1_per_GPa": 4.3, "kinetic_energy_and_motion": "Al 85%, Co 15%"}, {"frequency_cm-1": 381, "symmetry": "A1g", "allowed_in": "Raman", "gruneisen_parameter": 1.56, "slope_cm-1_per_GPa": 4.3, "kinetic_energy_and_motion": "Al 100%"}, {"frequency_cm-1": 388, "symmetry": "T2g", "allowed_in": "Raman", "gruneisen_parameter": 1.41, "slope_cm-1_per_GPa": 4.0, "kinetic_energy_and_motion": "Al 99%"}, {"frequency_cm-1": 401, "symmetry": "T1u", "allowed_in": "infrared", "gruneisen_parameter": 1.6, "slope_cm-1_per_GPa": 4.7, "kinetic_energy_and_motion": "Al 92%"}], "bulk_modulus_GPa": 137}, "ground_state": {"method": "r²SCAN", "program": "dft", "energy_above_hull_meV_per_atom": 4, "magnetic_order": "ferrimagnetic"}, "notes_on_the_results": {"notes": ["If it's really a metal, free electrons largely hide the infrared lines.", "A separate calculation of its harmonic spectrum, by frozen waves, found no imaginary mode at its own wavevectors."]}, "run_times": {"this_property": ["r²SCAN relaxation in a fixed cell, 3 runs (29 atoms, 6×6×6 k-mesh, spin-polarised, 3 steps): 27 to 37 s each on 16 vCPUs (AMD EPYC), summing to 93 s.", "r²SCAN finite-difference Γ-point phonons with their ground state, 3 runs (29 atoms, 6×6×6 k-mesh, spin-polarised): 17 to 19 min each on 16 vCPUs (AMD EPYC), summing to 53 min.", "Together these used 15 vCPU-hours."]}}